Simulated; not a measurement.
{"formula": "GeSi2As3", "space_group": "C2/m", "property": "infrared spectrum", "method": {"name": "r²SCAN+rVV10, from the harmonic vibrations at Γ and the Born charges, with the response to a field in r²SCAN", "program": "dft", "known_error": "In our tests of r²SCAN on 200 measured infrared and Raman lines of 41 crystals, half of the frequencies were within 1.6% and nine in ten within 7%, soft ones worst, but no intensity was compared with a measurement."}, "notes": ["By symmetry, the optical modes are 12Ag + 6Bg, seen in Raman spectra alone; and 5Au + 10Bu, seen in infrared spectra alone.", "Only a few kinds of bond are examined in naming a mode's motion, so it may also stretch others.", "The lines are at their harmonic, transverse frequencies. Stability away from Γ wasn't calculated. Intensities are areas, averaged over directions and for a mole of the formula as it's written. A relative one has the largest as 100, and is null where symmetry forbids the line. Brackets give the direction of the field that is absorbed. Only the main shares of the kinetic energy are given."], "caution": "The crystal's structure or ground state is in some doubt; see the notes after the results.", "values": {"infrared_active_lines": 15, "strongest_line_cm-1": 365, "its_intensity_km_per_mol": 191, "total_intensity_km_per_mol": 516, "highest_polar_longitudinal_frequency_cm-1": 504, "lines": [{"frequency_cm-1": 64, "symmetry": "Ag", "relative_intensity": null, "raman_active": true, "kinetic_energy": "As 68%, Ge 19%"}, {"frequency_cm-1": 67, "symmetry": "Bu (⊥ b)", "relative_intensity": 0, "raman_active": false, "kinetic_energy": "As 64%, Ge 20%, Si 15%"}, {"frequency_cm-1": 69, "symmetry": "Bg", "relative_intensity": null, "raman_active": true, "kinetic_energy": "As 62%, Ge 27%"}, {"frequency_cm-1": 87, "symmetry": "Au (∥ b)", "relative_intensity": 0, "raman_active": false, "kinetic_energy": "As 61%, Ge 29%"}, {"frequency_cm-1": 88, "symmetry": "Ag", "relative_intensity": null, "raman_active": true, "kinetic_energy": "As 74%, Si 18%"}, {"frequency_cm-1": 99, "symmetry": "Bg", "relative_intensity": null, "raman_active": true, "kinetic_energy": "As 72%, Si 18%"}, {"frequency_cm-1": 100, "symmetry": "Bg", "relative_intensity": null, "raman_active": true, "kinetic_energy": "As 72%, Si 18%"}, {"frequency_cm-1": 113, "symmetry": "Ag", "relative_intensity": null, "raman_active": true, "kinetic_energy": "As 80%, Si 19%"}, {"frequency_cm-1": 119, "symmetry": "Au (∥ b)", "relative_intensity": 0, "raman_active": false, "kinetic_energy": "As 79%, Si 21%"}, {"frequency_cm-1": 127, "symmetry": "Ag", "relative_intensity": null, "raman_active": true, "kinetic_energy": "As 70%, Si 20%"}, {"frequency_cm-1": 137, "symmetry": "Bu (⊥ b)", "relative_intensity": 10, "raman_active": false, "kinetic_energy": "Ge 52%, As 43%"}, {"frequency_cm-1": 155, "symmetry": "Bu (⊥ b)", "relative_intensity": 2, "raman_active": false, "kinetic_energy": "As 91%"}, {"frequency_cm-1": 162, "symmetry": "Ag", "relative_intensity": null, "raman_active": true, "kinetic_energy": "As 94%"}, {"frequency_cm-1": 183, "symmetry": "Ag", "relative_intensity": null, "raman_active": true, "kinetic_energy": "As 94%"}, {"frequency_cm-1": 185, "symmetry": "Bu (⊥ b)", "relative_intensity": 1, "raman_active": false, "kinetic_energy": "As 93%"}, {"frequency_cm-1": 206, "symmetry": "Bu (⊥ b)", "relative_intensity": 22, "raman_active": false, "kinetic_energy": "As 77%, Ge 23%"}, {"frequency_cm-1": 251, "symmetry": "Au (∥ b)", "relative_intensity": 19, "raman_active": false, "kinetic_energy": "Ge 50%, As 50%"}, {"frequency_cm-1": 254, "symmetry": "Bg", "relative_intensity": null, "raman_active": true, "kinetic_energy": "Ge 53%, As 47%"}, {"frequency_cm-1": 260, "symmetry": "Ag", "relative_intensity": null, "raman_active": true, "kinetic_energy": "Ge 64%, As 31%"}, {"frequency_cm-1": 271, "symmetry": "Bu (⊥ b)", "relative_intensity": 4, "raman_active": false, "kinetic_energy": "Ge 54%, As 40%"}, {"frequency_cm-1": 294, "symmetry": "Ag", "relative_intensity": null, "raman_active": true, "kinetic_energy": "Ge 79%, As 17%"}, {"frequency_cm-1": 302, "symmetry": "Ag", "relative_intensity": null, "raman_active": true, "kinetic_energy": "Si 53%, As 35%"}, {"frequency_cm-1": 323, "symmetry": "Bu (⊥ b)", "relative_intensity": 4, "raman_active": false, "kinetic_energy": "Si 63%, As 32%"}, {"frequency_cm-1": 352, "symmetry": "Bg", "relative_intensity": null, "raman_active": true, "kinetic_energy": "Si 75%, As 25%", "motion": "stretches Si–As"}, {"frequency_cm-1": 354, "symmetry": "Au (∥ b)", "relative_intensity": 23, "raman_active": false, "kinetic_energy": "Si 78%, As 22%", "motion": "stretches Si–As"}, {"frequency_cm-1": 365, "symmetry": "Au (∥ b)", "relative_intensity": 100, "raman_active": false, "kinetic_energy": "Si 75%, As 25%", "motion": "stretches Si–As"}, {"frequency_cm-1": 368, "symmetry": "Bg", "relative_intensity": null, "raman_active": true, "kinetic_energy": "Si 77%, As 23%", "motion": "stretches Si–As"}, {"frequency_cm-1": 390, "symmetry": "Bu (⊥ b)", "relative_intensity": 68, "raman_active": false, "kinetic_energy": "Si 80%, As 19%", "motion": "stretches Si–As"}, {"frequency_cm-1": 403, "symmetry": "Ag", "relative_intensity": null, "raman_active": true, "kinetic_energy": "Si 81%, As 18%", "motion": "stretches Si–As"}, {"frequency_cm-1": 410, "symmetry": "Ag", "relative_intensity": null, "raman_active": true, "kinetic_energy": "Si 85%, As 15%", "motion": "stretches Si–As"}, {"frequency_cm-1": 421, "symmetry": "Bu (⊥ b)", "relative_intensity": 9, "raman_active": false, "kinetic_energy": "Si 91%", "motion": "stretches Si–As"}, {"frequency_cm-1": 503, "symmetry": "Bu (⊥ b)", "relative_intensity": 7, "raman_active": false, "kinetic_energy": "Si 96%", "motion": "stretches Si–Si"}, {"frequency_cm-1": 508, "symmetry": "Ag", "relative_intensity": null, "raman_active": true, "kinetic_energy": "Si 95%", "motion": "stretches Si–Si"}]}, "structure": {"cell": {"a": 16.132, "b": 3.707, "c": 9.63, "beta": 105.05}, "sites": [["Ge", "4i", 0.0682, 0, 0.0923], ["Si", "4i", 0.262, 0, 0.7066], ["Si", "4i", 0.3683, 0, 0.582], ["As", "4i", 0.0388, 0, 0.3325], ["As", "4i", 0.3344, 0, 0.3269], ["As", "4i", 0.3426, 0, 0.9507]], "relaxed_in": "r²SCAN+rVV10", "starting_structure": "a calculated one from the Open Quantum Materials Database"}, "ground_state": {"method": "r²SCAN+rVV10", "program": "dft", "energy_above_hull_meV_per_atom": 0, "magnetic_order": "none"}, "notes_on_the_results": {"notes": ["The Born charges, as means over directions and each element's atoms, are 1.09 for Ge, 0.96 for Si and −1.00 for As. A line's dipole needn't follow from the mean Born charges, since their principal values run from 0.25 to 1.68 for Ge, from −0.02 to 1.54 for Si and from −1.72 to 0.20 for As.", "The remaining notes are on the crystal's structure and ground state.", "At its size, the gap in r²SCAN+rVV10 is typically 20 to 40% too narrow, by our tests, and can be under half the real one."]}, "run_times": {"this_property": ["r²SCAN+rVV10 finite-difference Γ-point phonons with their ground state (12 atoms, 96 k-points): 3.0 min on 16 vCPUs (Intel Xeon).", "r²SCAN DFPT permittivity and Born charges with their ground state (12 atoms, 96 k-points, further k-points of its own for the field's response): 91 s on 16 vCPUs (AMD EPYC).", "Together these used 73 vCPU-minutes."]}}